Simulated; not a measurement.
{"formula": "TlAgUSe4", "space_group": "P-1", "property": "magnetic ground state among collinear orders", "method": {"name": "r²SCAN+rVV10", "program": "dft", "known_error": "On compounds of Ce, Yb and the actinides in our tests, it told rightly whether a magnet has a net moment or is an antiferromagnet in 29 of 41, and gave moments to 30 of 43 that have no magnetic order. Its competing phases and elements may have used any of our builds. Put on one zero, their energies agreed within 0.13 meV per atom in nine of ten, but about one magnetic run in fifty ended in another state."}, "notes": ["The moments are spins alone, and a site's is that within a sphere whose radius is about 0.4 of its atom's shortest bond.", "A label such as Se3 counts that element's sites, in the structure's order.", "The values with spin–orbit coupling rest on a further run, with no atom moved and the spins started along c. All the others leave it out. A small change in an actinide's spin doesn't show that the coupling matters little.", "The polarisation is averaged over about 0.1 eV.", "A partly filled 5f shell has several states in r²SCAN, and a calculation can end in one that is up to 0.1 eV per atom above the lowest, with another gap and another ranking of the magnetic orders. An order of the 5f electrons can distort a crystal far more here than it really does: in our tests it strained a cubic one by 3.5%.", "The moments on uranium are the spins alone, without the orbital moment, which opposes the spin and is usually as large or larger. The real moments on uranium, and their order, may be quite different, or they may vanish.", "r²SCAN puts the filled 5f levels of uranium too high and the empty ones too low, which can close a gap, and then makes its magnetic order and spin polarisation unreliable.", "r²SCAN+rVV10 can give a metal moments that are too large, or that the real one lacks, and can choose the wrong order."], "caution": "Some of these results are doubtful; see the notes after them.", "structure": {"cell": {"a": 5.596, "b": 7.349, "c": 9.425, "alpha": 67.8, "beta": 89.48, "gamma": 88.92}, "sites": [["Tl", "2i", 0.2414, 0.2516, 0.0562], ["Ag", "2i", 0.2907, 0.7362, 0.7247], ["U", "2i", 0.2544, 0.2194, 0.5626], ["Se", "2i", 0.0092, 0.5335, 0.2977], ["Se", "2i", 0.2456, 0.9666, 0.864], ["Se", "2i", 0.2485, 0.9367, 0.416], ["Se", "2i", 0.4672, 0.5538, 0.2955]], "relaxed_in": "r²SCAN+rVV10", "starting_structure": "a calculated one from the Alexandria database"}, "values": {"magnetic_order": "ferromagnetic", "kind_of_order_is_decided_in_this_method": false, "net_moment_μB_per_formula_unit": 1.57, "magnetisation_T": 0.1, "site_moments_μB": {"U": 1.74, "Se3": -0.11, "Se2": -0.08, "Se4": -0.04}, "spin_polarisation_at_fermi_level_percent": 54, "with_spin_orbit": {"sizes_of_spin_moments_μB": {"U": 1.56}, "net_spin_moment_μB_per_formula_unit": 1.39}, "without_it_on_the_same_k_points": {"sizes_of_spin_moments_μB": {"U": 1.72}, "net_spin_moment_μB_per_formula_unit": 1.5}, "list_of_orders_from_another_structure_or_filling": [{"order": "spins opposed in half of the U–U pairs at 4.74 Å, all at 5.60 Å, all at 7.33 Å and half at 8.11 Å", "energy_meV_per_magnetic_atom": -8.3}, {"order": "spins opposed in half of the U–U pairs at 4.74 Å, all at 5.60 Å, none at 7.33 Å and half at 8.11 Å", "energy_meV_per_magnetic_atom": -7.5}, {"order": "parallel spins", "energy_meV_per_magnetic_atom": 0}, {"order": "spins opposed in none of the U–U pairs at 4.74 Å, none at 5.60 Å, none at 7.33 Å and all at 8.11 Å", "energy_meV_per_magnetic_atom": 22}, {"order": "spins opposed in all of the U–U pairs at 4.74 Å, none at 5.60 Å, none at 7.33 Å and none at 8.11 Å", "energy_meV_per_magnetic_atom": 34}]}, "ground_state": {"method": "r²SCAN+rVV10", "program": "dft", "energy_above_hull_meV_per_atom": 72}, "notes_on_the_results": {"notes": ["By their coarse meshes of k-points, the list's energies can be several meV off.", "The runs in the list of orders had another structure, spin state or filling of the orbitals than the ground state, so their energies don't measure the coupling of its spins.", "The crystal's relaxation began in space group P2_1/m with 14 atoms in the primitive cell, and didn't keep that symmetry.", "The magnetic order is undecided, since an order that lay near or below parallel spins in rougher runs has no final run on this structure. The values are for the lowest that has one.", "This is the lowest state found from 11 collinear starts. The list's distances and energies, per U, are from rougher runs with fewer k-points, on the structure to which parallel spins first relaxed. With the two compared states relaxed and with the full k-points, the best other state lies 5.7 meV per U higher. The list leaves out further states, from +28 up.", "Parallel spins gain 26 meV per U by a distortion that changes the crystal's symmetry, to which an opposed order led. Much of that gain may come from another filling of the f orbitals, and not from the atoms' moves.", "Another order, which lay 7.5 meV per U below parallel spins in the rougher runs, has no final run on this state's structure. So their lead may be smaller."]}}